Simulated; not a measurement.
{"formula": "AgIn2PSe2", "space_group": "I-4m2", "property": "point defect", "of": {"defect": "Se vacancy"}, "method": {"name": "r²SCAN+rVV10 supercell at one k-point, searched from several starting structures in PBEsol, corrected for its size, and set against HSE06's band edges", "program": "VASP 6.6.1, with our DFT code for the band edges and the permittivity, and pydefect 0.10.1 for the correction", "known_error": "Seven anion vacancies' levels were 0.6 eV from measured ones on average; formation energies were 0.5 eV off for Schottky and Frenkel pairs, nearly all in halides, and a like calculation of neutral oxygen vacancies was 0.8 eV off."}, "notes": ["The remaining notes are on the crystal's structure and ground state.", "r²SCAN+rVV10 puts Cu's and Ag's filled d levels too high, so such a compound's gap is typically 0.6 to 1.1 eV too narrow, and can close."], "caution": "Some of these results are doubtful; see the notes after them.", "values": {"host_band_gap_eV": 0.86, "stable_charges": [0, -1], "transition_levels": [{"charges": "0/-1", "above_valence_band_eV": 0.84, "below_conduction_band_eV": 0.02}], "formation_energy_with_fermi_level_at_valence_band_top_eV": {"+2": 1.7, "+1": 1.94, "0": 1.59, "-1": 2.43, "-2": 3.65}, "formation_energy_with_fermi_level_in_mid_gap_eV": 1.59, "growth_for_these_energies": {"favours_the_defect": "most", "chemical_potentials_from_elements_at_0_K_eV": {"Se": -0.7}, "in_equilibrium_with": ["the phases into which the crystal would decompose, in its place", "elemental Ag", "solid AgP₂ from the Materials Project", "solid InP from the Materials Project", "solid AgIn₅Se₈ (structure by analogy)"]}, "unpaired_electrons": {"0": 0, "-1": 1}}, "structure": {"cell": {"a": 4.18, "c": 18.456}, "sites": [["Ag", "2a", 0, 0, 0], ["In", "4e", 0, 0, 0.3289], ["P", "2c", 0, 0.5, 0.25], ["Se", "4f", 0, 0.5, 0.5865]], "relaxed_in": "r²SCAN+rVV10", "starting_structure": "a calculated one, made by putting other elements into a structure from the Materials Project or the Crystallography Open Database and relaxing it with the learned potential PET-OMat"}, "ground_state": {"method": "r²SCAN+rVV10", "program": "our DFT code", "energy_above_hull_meV_per_atom": 16, "magnetic_order": "none"}, "notes_on_the_results": {"notes": ["Charges from +2 to −2 were calculated, in a supercell of 54 atoms whose images lie 12.5 Å apart. There, at one mean-value k-point, away from Γ, VASP relaxed 13 defect structures with PBEsol, and then, with r²SCAN+rVV10, the best at each charge that the defect held. A relaxation stops, often at its first step in the second functional, once it is predicted to gain under 4 meV more in the first or 8 meV in the second, and that gain is counted. One that runs out of steps may have up to 50 meV left. The size correction (after Kumagai and Oba) uses a static permittivity of 10.1 to 11.3 by axis, from our DFT code's perturbation theory with r²SCAN. That functional gives this crystal a direct gap of only 0.37 eV, so the permittivity is a rough one, from a coarse k-mesh that avoids the points of high symmetry.", "Aligned by the mean electrostatic potential, HSE06's valence-band top lies 0.34 eV below r²SCAN+rVV10's, and its conduction-band bottom 0.20 eV above r²SCAN+rVV10's, whose gap is 0.31 eV with the supercell's settings. Unless it is said below, a deep level stays put while those edges move, so its depth changes by that edge's shift.", "No positive state was found to be stable in the gap (though the crossing (+2/0) lies only 0.05 eV inside the valence band).", "At a charge of 0, one Ag atom nearby moves 1.1 Å towards the site, and then has 3 Se at 2.75 to 3.18 Å, 1 Ag at 2.76 Å and 2 In at 3.05 to 3.11 Å, while one other Ag atom moves 1.1 Å towards the site. At a charge of −1, with one unpaired electron and 38% of the atoms' spin on two In, one Ag atom nearby moves 1.1 Å towards the site, and then has 1 Ag at 2.74 Å, 3 Se at 2.76 to 3.32 Å and 2 In at 2.88 to 3.05 Å, while one other Ag atom moves 1.1 Å towards the site.", "At a charge of +2 it or the atoms near it can rearrange, but the best such structure that was found misses being stable by 0.10 eV where it comes nearest: its 2 nearest In (at first 2.61 Å away) move about 0.5 Å outwards, and its 2 nearest Ag (at first 2.63 Å away) move about 0.65 Å outwards.", "These energies put the crystal 16 meV per atom above its competing phases of other formulas, which is within the functional's error, so it is taken as level with them, which narrows the chemical potentials' range or fixes them.", "Not every starting structure settled in the search for a distortion that traps an electron at a charge of +2, so a lower state at a charge of +1 may have been missed.", "At a charge of −2, where it isn't stable, the last carriers may be the band's own, which only so small a cell holds near the defect. The level (0/−1) lies inside r²SCAN's own conduction band, and would leave the gap if it moved with that edge to HSE06's. The level (0/−1) lies so near the conduction-band bottom that the charge −1 may not be stable. Only the nearest neighbours are listed, so longer bonds may be left out."]}, "run_times": {"this_property": ["Our DFT code, r²SCAN single point, 2 runs (6 atoms): 8 s (64 k-points) and 12 s (243 k-points) on 4 vCPUs (AMD EPYC).", "Our DFT code, r²SCAN single point with band energies, 4 runs (6 atoms): from 8 s (147 k-points, bands at 4 k-points) to 20 s (144 k-points, bands at 92 k-points) on 4 vCPUs (AMD EPYC), summing to 49 s.", "Our DFT code, HSE06 single point, 2 runs (6 atoms, 147 k-points): 35 to 42 s each on 16 vCPUs (AMD EPYC).", "Our DFT code, r²SCAN DFPT permittivity and Born charges with their ground state (6 atoms, 64 k-points): 3.1 min on 4 vCPUs (AMD EPYC).", "Our DFT code, r²SCAN DFPT Γ-point phonons with their ground state (6 atoms, 64 k-points): 12 min on 4 vCPUs (AMD EPYC).", "pydefect, finite-size charge corrections, 14 runs: 2 to 3 s each on 4 vCPUs (AMD EPYC), summing to 30 s.", "Its runs, timed or not, include those on the perfect crystal, and any on an element, but not those behind its hull of competing phases."]}}